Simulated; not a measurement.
{"formula": "Nb4CoAs", "space_group": "P4/mcc", "property": "relaxed structure and formation energy", "method": {"name": "r²SCAN", "program": "dft", "known_error": "On alloys and other crystals with few anions or none in our tests, it missed measured formation enthalpies by 0.05 eV per atom and volumes by 1.5% on average. Its competing phases and elements may have used any of our builds. Put on one zero, their energies agreed within 0.13 meV per atom in nine of ten, but about one magnetic run in fifty ended in another state."}, "notes": ["A learned potential took the relaxation's first steps, and DFT finished it. No distortion of lower symmetry was looked for, except any that an order of spins or orbitals brings, so the crystal may be unstable against one.", "The hull is built from a list of measured and predicted phases of these elements, in the same method. Most of those were relaxed by a learned potential and then loosely by DFT, which in a few left the potential's cell as it was.", "In our tests the cohesive energies of 22 transition metals missed by 0.4 eV per atom on average, and a compound carries its elements' errors in proportion.", "The states at the Fermi level are averaged over about 0.1 eV.", "The formation energy is relative to bcc Nb, ferromagnetic fcc Co (lower in r²SCAN than its usual form) and black As (not its usual form).", "Our list of phases has no other structure of this formula, so none was compared.", "r²SCAN puts the magnetic metals Cr, Fe and Co too low in energy beside many of their compounds, so one that has been made can seem unstable, most of all where that element is among its competing phases. In our tests, the formation energies of CoSb, Co₂P, Zr₂Co, HfCo₂, FeGe, FeSi and Cr₃Si lay about 0.1 to 0.2 eV per atom above measured ones, but those of Pt's alloys with Cr or Fe (CrPt₃, FePt, FePt₃ and Fe₃Pt) lay about as far below."], "values": {"formation_energy_eV_per_atom": -0.308, "energy_above_hull_meV_per_atom": 74, "cohesive_energy_eV_per_atom": 5.86, "band_gap_eV": 0.0, "states_at_fermi_level_per_eV_per_atom": 0.54, "unenhanced_sommerfeld_coefficient_mJ_per_K2_per_mol_of_atoms": 1.27, "density_g_per_cm3": 8.58, "volume_Å3_per_atom": 16.31, "magnetic_order": "none", "dimensions_of_bonding": 3, "is_polar": false, "nearest_neighbours_Å": {"As–As": 2.54, "Co–Co": 2.54, "Nb–Co": 2.57}, "neighbours": {"Nb": "2 Co at 2.57 Å, 2 As at 2.74 Å and 11 Nb at 2.81 to 3.44 Å", "Co": "2 Co at 2.54 Å and 8 Nb at 2.57 Å", "As": "2 As at 2.54 Å and 8 Nb at 2.74 Å"}, "lowest_mixture_of_other_formulas": [{"formula": "Nb3As", "space_group": "P4_2/n", "share_of_atoms": 0.667, "formation_energy_eV_per_atom": -0.508, "structure_is_from": "the Materials Project"}, {"formula": "NbCo", "space_group": "Pm-3m", "share_of_atoms": 0.333, "formation_energy_eV_per_atom": -0.127, "structure_is_from": "the Materials Project"}], "energy_above_that_mixture_meV_per_atom": 74}, "structure": {"cell": {"a": 6.208, "c": 5.079}, "sites": [["Nb", "8m", 0.1478, 0.329, 0], ["Co", "2a", 0, 0, 0.25], ["As", "2c", 0.5, 0.5, 0.25]], "relaxed_in": "r²SCAN", "before_relaxation": {"source": "a calculated one from the Alexandria database", "space_group": "P4/mcc", "cell": {"a": 6.246, "c": 5.102}, "sites": [["Nb", "8m", 0.1477, 0.3296, 0], ["Co", "2a", 0, 0, 0.25], ["As", "2c", 0.5, 0.5, 0.25]]}}, "notes_on_the_results": {"notes": ["No lower state came from starting with parallel or opposed spins."]}, "run_times": {"relaxation_and_ground_state": ["The learned potential PET-OMat, first guess at the structure, which DFT may not use (12 atoms): 7 s on 4 vCPUs (Intel Xeon).", "r²SCAN single point, 9 runs (12 atoms): from 6 s (160 k-points, light settings) to 21 s (160 k-points, spin-polarised, light settings) on 4 vCPUs (AMD EPYC), summing to 1.9 min.", "r²SCAN single point, 4 runs (24 atoms, spin-polarised, light settings): from 15 s (80 k-points) to 24 s (100 k-points) on 16 vCPUs, summing to 78 s.", "r²SCAN relaxation (12 atoms, 180 k-points, 6 steps): 6 s on 16 vCPUs (AMD EPYC).", "r²SCAN single point with band energies (12 atoms, 250 k-points, bands at 115 k-points): 15 s on 16 vCPUs (Intel Xeon).", "Together these used 34 vCPU-minutes."]}}